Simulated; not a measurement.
{"formula": "MgSi(BO3)2", "space_group": "R-3", "property": "spin–orbit splittings at the band edges", "method": {"name": "r²SCAN with spin–orbit coupling", "program": "dft", "known_error": "In our tests on 11 semiconductors with no atom heavier than tellurium, r²SCAN's split-off energies were typically 5% under the measured ones (in Carrier and Wei, arXiv:cond-mat/0403409), while its gaps are usually too narrow, and its spin splittings have had only one test against measurement (Sakano et al., arXiv:1205.3005)."}, "notes": ["The bands, and so the gap, were made self-consistent with spin–orbit coupling, with no atom moved.", "The crystal has an inversion, which with time reversal keeps every level twofold, so no band's spins are split.", "Coordinates of k are in the reciprocal axes of the conventional cell.", "The remaining notes are on the crystal's structure and ground state.", "The gap in r²SCAN is typically 20 to 30% too narrow, by our tests."], "values": {"r²SCAN_gap_without_the_coupling_eV": 6.69, "r²SCAN_gap_with_the_coupling_eV": 6.68, "valence_top_at": "Γ", "conduction_bottom_at": "zone-boundary point k = (0, 0, 1.5)", "valence_spin_splitting_meV": 0, "valence_spin_splitting_coefficient_α_eV_Å": 0, "conduction_spin_splitting_meV": 0, "conduction_spin_splitting_coefficient_α_eV_Å": 0}, "structure": {"cell": {"a": 4.486, "c": 14.096}, "sites": [["Mg", "3a", 0, 0, 0], ["Si", "3b", 0, 0, 0.5], ["B", "6c", 0, 0, 0.2388], ["O", "18f", 0.0106, 0.3794, 0.9079]], "relaxed_in": "r²SCAN", "starting_structure": "a calculated one from the Alexandria database"}, "ground_state": {"method": "r²SCAN", "program": "dft", "energy_above_hull_meV_per_atom": 61, "magnetic_order": "none"}, "notes_on_the_results": {"notes": ["Without the coupling, neither edge is a threefold level that lies clear of the other bands, so no split-off energy is given."]}, "run_times": {"this_property": ["r²SCAN+SOC single point with band energies (10 atoms, 100 k-points, with a search for the band edges over many further k-points): 5 s on 16 vCPUs (AMD EPYC)."]}}